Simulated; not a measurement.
{"formula": "FrZnSbTe3", "space_group": "Cmcm", "property": "relaxed structure and formation energy", "method": {"name": "r²SCAN+rVV10", "program": "dft", "known_error": "On compounds with a large volume per atom in our tests, it missed measured formation enthalpies by 0.06 eV per atom and volumes by 1.7% on average."}, "notes": ["A learned potential took the relaxation's first steps, and DFT finished it. No distortion of lower symmetry was looked for, except any that an order of spins or orbitals brings, so the crystal may be unstable against one.", "The values with spin–orbit coupling rest on a further run, with no atom moved. All the others leave it out.", "The hull is built from a list of measured and predicted phases of these elements, in the same method. Most of those were relaxed by a learned potential and then loosely by DFT, which in a few left the potential's cell as it was.", "A label such as Te1 counts that element's sites, in the structure's order.", "Our list of phases has no other structure of this formula, so none was compared.", "Nearly all the compounds of Fr from which the hull is built are copies of like elements' compounds, so a missing competing phase is likelier than usual.", "Francium has no stable isotope, so this crystal is radioactive."], "caution": "Some of these results are doubtful; see the notes after them.", "values": {"formation_energy_eV_per_atom": -0.603, "energy_above_hull_meV_per_atom": 0, "band_gap_eV": 0.0, "states_at_fermi_level_per_eV_per_atom": 0.02, "unenhanced_sommerfeld_coefficient_mJ_per_K2_per_mol_of_atoms": 0.05, "density_g_per_cm3": 6.09, "volume_Å3_per_atom": 36.02, "magnetic_order": "none", "formation_energy_with_spin_orbit_eV_per_atom": -0.595, "band_gap_with_spin_orbit_eV": 0.0, "states_at_fermi_level_with_spin_orbit_per_eV_per_atom": 0.03, "dimensions_of_bonding": 3, "is_polar": false, "nearest_neighbours_Å": {"Zn–Te": 2.64, "Sb–Te": 3.03, "Fr–Te": 3.92}, "neighbours": {"Fr": "8 Te (2 at 3.92, 4 at 3.94 and 2 at 4.04 Å)", "Zn": "4 Te (2 at 2.64 and 2 at 2.73 Å) [ZnTe₄ tetrahedron, angles 107 to 122°]", "Sb": "6 Te (2 at 3.03 and 4 at 3.07 Å) [SbTe₆ octahedron]", "Te1": "2 Zn at 2.73 Å (108° apart), 2 Sb at 3.03 Å and 2 Fr at 3.92 Å", "Te2": "1 Zn at 2.64 Å, 2 Sb at 3.07 Å and 3 Fr (2 at 3.94 and 1 at 4.04 Å)"}, "shortest_distances_of_other_pairs_Å": {"Zn–Sb": 3.73}, "lowest_mixture_of_other_formulas": [{"formula": "FrSbTe2", "space_group": "P2_1/c", "share_of_atoms": 0.667, "formation_energy_eV_per_atom": -0.616, "structure_is_by_analogy": true}, {"formula": "ZnTe", "space_group": "F-43m", "share_of_atoms": 0.333, "formation_energy_eV_per_atom": -0.534, "structure_is_from": "the Materials Project"}], "energy_above_that_mixture_meV_per_atom": -14}, "structure": {"cell": {"a": 4.4, "b": 16.868, "c": 11.648}, "sites": [["Fr", "4c", 0, 0.2592, 0.25], ["Zn", "4c", 0, 0.5469, 0.25], ["Sb", "4a", 0, 0, 0], ["Te", "4c", 0, 0.9513, 0.25], ["Te", "8f", 0, 0.3777, 0.5511]], "relaxed_in": "r²SCAN+rVV10", "before_relaxation": {"source": "a guess, made by putting other elements into another crystal's structure, with its cell estimated from like compounds, by learned potentials and a fit to DFT's volumes", "space_group": "Cmcm", "cell": {"a": 4.454, "b": 17.061, "c": 11.983}, "sites": [["Fr", "4c", 0, 0.2615, 0.25], ["Zn", "4c", 0, 0.5459, 0.25], ["Sb", "4a", 0, 0, 0], ["Te", "4c", 0, 0.9518, 0.25], ["Te", "8f", 0, 0.3777, 0.5554]]}}, "notes_on_the_results": {"notes": ["The states at the Fermi level are averaged over about 0.1 eV. Its bands overlap so little that this average may be what gives it most of them, so they and the Sommerfeld coefficient are only rough.", "Through its 4 Te, Zn shares edges with 4 Sb, and corners with 2 Zn (Zn–Te–Zn 108°). Through its 6 Te, Sb shares edges with 4 Zn and 2 Sb, and corners with 2 Sb (Sb–Te–Sb 148°). That count leaves out Fr.", "The formation energy is relative to bcc Fr (a calculated form, as the solid has never been made), hcp Zn, rhombohedral Sb and trigonal Te.", "The relaxed crystal is itself among the listed phases, one built by analogy with a form of CsZnSbTe₃.", "No lower state came from starting with parallel spins.", "It has no gap, as the valence and conduction bands overlap, by at least 0.03 eV.", "With spin–orbit coupling it has no gap, as the valence and conduction bands overlap by at least 0.08 eV. Without it there is none, as they overlap by at least 0.03 eV. The two overlaps come from different k-points, so a change in them needn't all be the coupling's.", "Its bands, in r²SCAN+rVV10, touch or overlap only slightly, and that functional can close a real gap."]}, "run_times": {"relaxation_and_ground_state": ["The learned potential PET-MAD, first guess at the structure, which DFT may not use (12 atoms): 11 s on 4 vCPUs (Intel Xeon).", "r²SCAN+rVV10 single point, 2 runs (12 atoms): 66 s (96 k-points, light settings) and 1.8 min (24 k-points, spin-polarised) on 4 vCPUs (Intel Xeon).", "r²SCAN+rVV10 single point, 2 runs (12 atoms, 96 k-points, spin-polarised, light settings): 18 to 43 s each on 16 vCPUs.", "r²SCAN+rVV10 relaxation, 2 runs (12 atoms): 81 s (240 k-points, 2 steps) and 4.3 min (120 k-points, 9 steps) on 16 vCPUs (Intel Xeon).", "r²SCAN+rVV10 single point with band energies, 2 runs (12 atoms, 120 k-points): 29 s (bands at 14 k-points) and 54 s (bands at 118 k-points) on 16 vCPUs (Intel Xeon).", "r²SCAN+rVV10 single point with density of states (12 atoms, 81 k-points, 648-point k-mesh for the density of states): 55 s on 16 vCPUs (Intel Xeon).", "r²SCAN+rVV10+SOC single point with density of states (12 atoms, 81 k-points, 648-point k-mesh for the density of states): 14 min on 16 vCPUs (Intel Xeon).", "r²SCAN+rVV10+SOC single point with band energies (12 atoms, 81 k-points, bands at 13 k-points): 3.9 min on 16 vCPUs (Intel Xeon).", "Together these used 7.2 vCPU-hours."]}}